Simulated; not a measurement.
{"formula": "Li2MoO4", "space_group": "R-3", "property": "relaxed structure and ground state", "method": {"name": "vdW-DF2", "program": "VASP 6.6.1", "in_general": "The crystal is relaxed with density functional theory in VASP, a plane-wave PAW code, using vdW-DF2, a nonlocal van der Waals functional, with spin. DFT starts from a learned potential's guess (PET-MAD or PET-OMat) where that lies near the starting structure, and from the starting structure too where the guess goes far. A few collinear magnetic orders are tried wherever a moment survives, and the relaxation keeps the starting symmetry unless such an order lowers it. All this is at 0 K, for perfectly ordered crystals, without zero-point energy, spin–orbit coupling or a Hubbard U. VASP gives the energies, forces and stresses, and our own optimiser moves the atoms and the cell, with the stress corrected for the finite cutoff."}, "values": {"volume_Å3_per_atom": 14.1, "density_g_per_cm3": 2.92, "formation_energy_eV_per_atom": -2.543, "band_gap_eV": 4.11, "least_direct_gap_eV": 4.14, "magnetic_order": "none"}, "structure": {"cell": {"a": 14.543, "c": 9.702}, "sites": [["Li", "18f", 0.0172, 0.2104, 0.4143], ["Li", "18f", 0.0207, 0.213, 0.0847], ["Mo", "18f", 0.0168, 0.2126, 0.7496], ["O", "18f", 0.0006, 0.3274, 0.7486], ["O", "18f", 0.0853, 0.2113, 0.5952], ["O", "18f", 0.0868, 0.2126, 0.9036], ["O", "18f", 0.0963, 0.2098, 0.2496]], "relaxed_in": "vdW-DF2", "starting_structure": "a measured one from the Crystallography Open Database", "before_relaxation": {"space_group": "R-3", "cell": {"a": 14.318, "c": 9.576}, "sites": [["Li", "18f", 0.0194, 0.2117, 0.4139], ["Li", "18f", 0.0242, 0.2136, 0.0851], ["Mo", "18f", 0.0193, 0.2151, 0.7494], ["O", "18f", 0.0019, 0.3283, 0.7487], ["O", "18f", 0.0875, 0.2138, 0.5965], ["O", "18f", 0.0889, 0.2145, 0.9019], ["O", "18f", 0.0996, 0.2098, 0.2502]]}}, "measured": ["Measured at 150 K: a = 14.318 Å and c = 9.576 Å (Yip et al., Dalton Transactions, 2009; COD 7024042). The relaxed volume is 4.5% larger. In the measured cell, the relaxed fractional coordinates put every atom within 0.05 Å of its measured place."], "notes_on_the_results": {"notes": ["Relaxed Li₂MoO₄: space group R-3, 42 atoms in the primitive cell, 14.10 Å³ per atom, 2.92 g/cm³", "Neighbours: Li1 and Li2 have 4 O at 1.95 to 2.01 Å [LiO₄ tetrahedron, angles 103 to 116°]. Mo has 4 O (3 at 1.80 and 1 at 1.81 Å) [MoO₄ tetrahedron]. O1, O2, O3 and O4 have 1 Mo at 1.80 to 1.81 Å and 2 Li at 1.95 to 2.01 Å. The shortest Li–Li distance is 3.20 Å and Li–Mo 3.25 Å.", "Formation energy: −2.543 eV per atom, from bcc Li (space group Im-3m), bcc Mo (space group Im-3m) and O₂ molecules.", "Magnetism: no moments survive from a start with parallel spins.", "Band gap (vdW-DF2): 4.11 eV, indirect, from a point near k = (0.03, 0, 0.2) to a point near k = (0.87, 0.07, 0). The least direct gap is 4.14 eV, at a point near k = (0.2, −0.07, 0.27). Here k is in the reciprocal axes of the conventional cell."]}, "run_times": {"this_calculation": ["The learned potential PET-MAD, first guess at the structure, which DFT may not use (42 atoms): 11 s on 4 vCPUs (AMD EPYC).", "VASP, vdW-DF2 single point, 2 runs (42 atoms): 3.3 min (2×2×2 k-mesh, spin-polarised, light settings) and 4.3 min (32 k-points) on 32 vCPUs (AMD EPYC).", "The learned potential PET-OMat, finite-difference Hessian to precondition DFT's relaxation (42 atoms): 13 s on 4 vCPUs (AMD EPYC).", "VASP, vdW-DF2 relaxation (42 atoms, 2×2×2 k-mesh, 4 steps): 4.9 min on 32 vCPUs (AMD EPYC).", "VASP, vdW-DF2 single point with band energies (42 atoms, 3×3×3 k-mesh, bands at 129 k-points): 21 min on 32 vCPUs (Intel Xeon).", "Together these used 18 vCPU-hours."]}}